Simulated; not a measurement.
{"formula": "Sn0.738Si0.262O2", "space_group": "P4_2/mnm", "property": "random alloy", "of": {"alloy": "Sn1-xSixO2", "x": 0.262}, "method": {"name": "r²SCAN on a special quasirandom cell of 126 atoms, at 0 K and without the entropy of mixing; the gap is HSE06's without spin–orbit coupling, self-consistent on one k-point, plus what a dense mesh adds in the end members, and with degenerate band edges averaged", "program": "The DFT code, and icet 4.0 for the arrangement", "known_error": "In our tests on 31 oxides and halides of Zn, Cd, Ga, In, Ge, Sn or Sb, HSE06's gap was nearly always narrower than the measured one, by 0.55 eV on average; in 15 alloys, mostly of tetrahedral semiconductors, its bowing was 0.2 eV off on average."}, "notes": ["The distances are means over each shared site's 6 nearest atoms.", "The formation energy is relative to grey Sn, diamond Si and O₂ molecules.", "Our list of phases has no other structure of this formula, so none was compared."], "values": {"band_gap_eV": 3.19, "band_gap_with_spin_orbit_eV": 3.19, "gap_type": "direct", "valence_top_at": "Γ", "conduction_bottom_at": "Γ", "bowing_at_this_x_eV": 4.71, "end_members_gaps_in_this_structure_eV": {"SnO2": 2.84, "SiO2": 7.66}, "mixing_energy_meV_per_atom": 88.6, "interaction_parameter_eV_per_shared_site": 1.375, "formation_energy_eV_per_atom": -2.045, "density_g_per_cm3": 6.46, "volume_Å3_per_atom": 10.89, "volume_above_vegards_law_percent": 0.4, "mean_nearest_neighbour_distances_Å": {"Sn–O": 2.05, "Si–O": 1.84}}, "structure": {"cell": {"a": 4.609, "c": 3.074}, "sites": [[{"Sn": 0.738, "Si": 0.262}, "2a", 0, 0, 0], ["O", "4f", 0.3055, 0.3055, 0]], "relaxed_in": "r²SCAN", "starting_structure": "one between the relaxed SnO2 and SiO2, both begun in the structure of SnO2, which is a measured one from the Crystallography Open Database"}, "ground_state": {"method": "r²SCAN", "program": "dft", "energy_above_hull_meV_per_atom": 126}, "notes_on_the_results": {"notes": ["Among measured and predicted phases the hull is of SnO2 (P4_2/mnm) and SiO2 (P3_221), and lies 37 meV per atom below the end members in this structure, from which the mixing energy is taken.", "The structure is the supercell's average, in SnO2's symmetry, and the atoms lie up to 0.36 Å from its sites. A learned potential took the relaxation's first steps, and DFT finished it."]}, "run_times": {"this_property": ["r²SCAN single point, 7 runs (6 atoms): from 4 s (72 k-points) to 11 s (168 k-points) on 4 vCPUs, summing to 48 s.", "r²SCAN relaxation, 2 runs (6 atoms, 5 steps): 5 s (175 k-points) and 6 s (180 k-points) on 4 vCPUs.", "r²SCAN relaxation (126 atoms, 2×2×2 k-mesh, 5 steps): 85 s on 16 vCPUs (AMD EPYC).", "r²SCAN single point with band energies, 6 runs (6 atoms): from 4 s (175 k-points, bands at 3 k-points) to 9 s (175 k-points, bands at 93 k-points) on 4 vCPUs, summing to 33 s.", "r²SCAN single point with band energies (126 atoms, 1 k-point, bands at 1 k-point): 15 s on 16 vCPUs (AMD EPYC).", "r²SCAN+SOC single point with band energies, 3 runs (6 atoms): from 6 s (72 k-points, bands at 9 k-points) to 13 s (21 k-points, bands at 1 k-point) on 4 vCPUs, summing to 29 s.", "The learned potential PET-MAD, first guess at the structure, which DFT may not use (6 atoms): 26 s on 4 vCPUs (AMD EPYC).", "The learned potential PET-MAD, relaxations of the shaken end members, with the choice of their supercell (126 atoms): 46 s on 4 vCPUs (AMD EPYC).", "HSE06 single point with band energies, 4 runs (6 atoms, bands at 1 k-point): from 8 s to 12 s (both of those: 21 k-points) on 16 vCPUs (AMD EPYC), summing to 41 s.", "icet and the learned potential PET-MAD, search for a special quasirandom structure, and its relaxation to start DFT from (126 atoms): 2.1 min on 4 vCPUs (AMD EPYC).", "HSE06 single point with unfolded bands (126 atoms, 1 k-point, bands at 1 k-point): 11 min on 16 vCPUs (AMD EPYC).", "Together these used 3.9 vCPU-hours.", "Of these, the runs added for a random alloy's supercell (methods run: r²SCAN, a learned potential, HSE06, r²SCAN+SOC) used 3.9 vCPU-hours.", "A calculation may also rest on runs that weren't added for it.", "Its runs, timed or not, include those on its pure end members."]}}